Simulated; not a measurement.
{"formula": "Sr2Cu3GaAl4", "space_group": "P-4m2", "property": "optical response and colour of a metal", "method": {"name": "r²SCAN", "program": "dft", "known_error": "In our tests on 21 metals, its reflectance near 633 nm missed the measured one by 4 percentage points in the median, but by 19 to 28 in copper, TiN and AuAl₂, and in an earlier test by 38 in VN."}, "notes": ["The spectrum is that of independent particles, without local fields or spin–orbit coupling. The free electrons' damping isn't calculated, but taken as 0.1 eV. The transitions between bands are smeared by 0.1 eV, and their lifetimes, which would smooth peaks and dips, are left out.", "A reflectance is a flat surface's at normal incidence, and the colour is that of its mirror reflection in daylight. They and ε are means over polarisations. The film is free-standing and has that mean ε, and the sunlight is AM1.5G. The sphere is far smaller than the wavelength, and a value for a range is a mean over photon energy. The dip is the lowest clear local minimum from 390 to 750 nm, and its place is only rough.", "r²SCAN puts the filled d bands of Cu too high, so any transitions from them begin too low, in a true metal by some tenths of an eV.", "The lowest plasmon is taken as the first energy at which ε₁ rises through zero with an ε₂ under 2, or under 5 if that zero is sharp. The strongest peak of energy loss can lie far higher. Over 8 eV ε₁ often grazes zero, so the plasmon can be many eV wide, and another zero could have counted. Its energy hasn't been tested against measurement."], "structure": {"cell": {"a": 4.291, "c": 10.601}, "sites": [["Sr", "2g", 0, 0.5, 0.2509], ["Cu", "1a", 0, 0, 0], ["Cu", "2g", 0, 0.5, 0.6256], ["Ga", "1b", 0.5, 0.5, 0], ["Al", "1c", 0.5, 0.5, 0.5], ["Al", "1d", 0, 0, 0.5], ["Al", "2g", 0, 0.5, 0.8651]], "relaxed_in": "r²SCAN", "starting_structure": "a calculated one from the Alexandria database"}, "values": {"unscreened_plasma_energy_of_free_electrons_eV": 5.11, "least_unscreened_plasma_energy_over_polarisations_eV": 3.67, "polarisation_of_plasmon_and_onset": "across c", "lowest_plasmon_eV": 12.81, "interband_onset_eV": null, "reflectance_percent": {"450 nm": 50, "550 nm": 66, "633 nm": 63, "650 nm": 62}, "permittivity_at_633_nm": {"ε1": -6.0, "ε2": 18}, "dip_in_reflectance": {"wavelength_nm": 400, "reflectance_percent": 44}, "interband_ε2": {"0.5 eV": 91, "0.75 eV": 45, "1 eV": 24, "1.25 eV": 18, "1.5 eV": 19, "2 eV": 18, "3 eV": 8.4, "5 eV": 5.2}, "plasmonic_quality_−ε1/ε2_at_633_nm": 0.33, "colour_CIELAB": {"L*": 84, "a*": -4, "b*": 13, "C*": 13}, "sunlight_absorbed_by_an_opaque_piece_percent": 33, "daylight_through_a_10_nm_film_percent": 28, "width_of_hyperbolic_range_eV": 0.0, "absorption_of_a_small_sphere_in_water_um2_per_um3": {"400 to 700 nm": 23, "700 to 1350 nm": 5.5}, "mean_interband_ε2_from_800_to_2500_nm": 33}, "ground_state": {"method": "r²SCAN", "program": "dft", "energy_above_hull_meV_per_atom": 98, "magnetic_order": "none"}, "notes_on_the_results": {"notes": ["The free electrons' plasma energy is 5.11 eV (5.7 across c and 3.7 along c). The plasmon is given for light polarised across c, where the crystal conducts best. With the transitions between bands, the lowest plasmon lies at 12.81 eV, where that polarisation's ε₁ rises through zero and ε₂, with the free electrons' part, is 0.45.", "Up to 8 eV, the mean ε₂ of the transitions between bands has a local peak of 11 at 3.3 eV. For light polarised across c, the ε₂ of the transitions between bands is already over 1 at 0.3 eV, the lowest energy that is looked at, so no onset is given. A clear window, in which it stays under 1 just above the plasmon, is looked for only where the plasmon lies under 5 eV.", "At 633 nm, by axis, ε is −3.4 + 22i across c and −11 + 9.2i along c. Depending on the polarisation, it reflects 58% across c and 72% along c, a contrast of 13 points by the unrounded values.", "The absorption of a small sphere of it in water has no strong, clear peak between 0.5 and 5 eV, but rises to 103 μm² per μm³ by 5 eV. The sphere's plasmon needs ε₁ near −3.5 and a small ε₂.", "From 2.66 eV to 3.38 eV, ε₁ is negative for one polarisation and positive for another, and that is the widest of several such stretches. But to count as hyperbolic it has to be larger in size than ε₂ in both, and no such range is 0.05 eV wide. Within that stretch it comes nearest at 3.02 eV, where ε is −3.5 + 9.0i across c and 3.1 + 8.1i along c."]}, "run_times": {"this_property": ["r²SCAN single point with independent-particle optics (10 atoms, 294 k-points, 147-point k-mesh for the optics, 121 bands, k·p interpolation between the k-points): 71 s on 4 vCPUs (AMD EPYC)."]}}